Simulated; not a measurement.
{"formula": "Li6TiI8", "space_group": "R-3m", "property": "effective masses", "method": {"name": "r²SCAN+U+rVV10 without spin–orbit coupling or phonons, as the bare bands' conductivity masses, averaged over each edge's carriers at 300 K", "program": "The DFT code and BoltzTraP2 26.3.1"}, "notes": ["A carrier's mass is the harmonic mean over directions.", "The distance to the next band is the least at one k-point, among the states within 0.1 eV of the edge.", "The masses are averaged over magnetic domains.", "Spin–orbit coupling on its heavy atoms can change the masses markedly.", "The moments are held in their order, which a real crystal may have lost at 300 K. Another order, even of nearly the same energy, can halve or double a heavy mass.", "Values are capped at 50 mₑ. A heavier mass is only rough, and the interpolation's noise can make it far too light.", "These masses can depend strongly on the U, and with the same U two codes differed by a quarter in one of our tests. Real carriers in such a crystal may hop as small polarons, which are left out.", "The remaining notes are on the crystal's structure and ground state.", "In our tests on five chlorides and bromides, the gap in r²SCAN with a U was up to 1.5 eV too narrow.", "r²SCAN+U+rVV10 can choose the wrong magnetic order, or give one to a crystal that really has none.", "With a U, an order of the d orbitals can distort a crystal far more than it really does."], "caution": "Some of these results are doubtful; see the notes after them.", "values": {"electron_mass_mₑ": 18, "electron_masses_by_direction_mₑ": {"in the ab plane": 16, "along c": 24}, "electron_density_of_states_mass_mₑ": 6.6, "effective_density_of_conduction_states_at_300_K_per_cm3": 4.2e+20, "distance_to_the_next_conduction_band_of_its_spin_eV": 0.71, "hole_mass_mₑ": 16, "hole_masses_by_direction_mₑ": {"in the ab plane": 12, "along c": "over 50"}, "hole_density_of_states_mass_mₑ": 12, "effective_density_of_valence_states_at_300_K_per_cm3": 1e+21, "distance_to_the_next_valence_band_of_its_spin_eV": 0.0}, "structure": {"cell": {"a": 8.44, "c": 20.602}, "sites": [["Li", "9d", 0.5, 0, 0.5], ["Li", "9e", 0.5, 0, 0], ["Ti", "3a", 0, 0, 0], ["I", "6c", 0, 0, 0.2498], ["I", "18h", 0.1649, 0.8351, 0.0821]], "relaxed_in": "r²SCAN+U+rVV10 (U = 1.4 eV on Ti)", "starting_structure": "a calculated one from the Open Quantum Materials Database"}, "ground_state": {"method": "r²SCAN+U+rVV10", "program": "dft", "energy_above_hull_meV_per_atom": 2, "magnetic_order": "antiferromagnetic", "kind_of_order_is_decided_in_this_method": false}, "notes_on_the_results": {"notes": ["Holes: 11.6 mₑ in the ab plane and 73 along c, with a harmonic mean of 16.1. Their density-of-states mass, with all bands and valleys, is 11.6 mₑ. At the edge's own wavevector, the next band of its spin lies 0.08 eV lower. Among the states within 0.1 eV of the edge, that vertical distance falls to zero.", "The magnetic cell is twice as large as the crystal's primitive cell. That folds the bands, so the next band can be the same one, brought from another wavevector.", "The interpolation failed our checks on a uniform k-mesh of 72 points, so these masses are from one of 200, with any finer points near the band edges.", "The remaining notes are on the crystal's structure and ground state.", "The crystal's structure is within 0.1 Å of space group Fm-3m.", "The crystal's relaxation began in space group Fm-3m with 15 atoms in the primitive cell, and didn't keep that symmetry.", "The magnetic order is undecided, since the lowest states are too close to rank with confidence. The spins lie 8.4 Å or more apart and hardly couple, so they would be paramagnetic at all but the lowest temperatures.", "The gap depends on the order: in r²SCAN+U+rVV10 and on the same k-points, another state, with a net moment of 2.0 μB per formula unit, has a gap that is 0.11 eV narrower."], "on_the_method": {"known_error": "We have no test on magnets or on bands as narrow as its electrons' and holes', whose masses depend strongly on the functional and the U, and whose real carriers often hop as small polarons."}}, "run_times": {"this_property": ["r²SCAN+U+rVV10 single point with band energies, 11 runs (30 atoms, 64 k-points, spin-polarised): from 26 s (bands at 1 k-point) to 12 min (bands at 320 k-points) on 16 vCPUs, summing to 61 min.", "BoltzTraP2, band interpolation and Boltzmann transport, 2 runs (30 atoms, 6 bands): 2 s (133 irreducible k-points) and 5 s (723 irreducible k-points) on 4 vCPUs.", "Together these used 16 vCPU-hours."]}}